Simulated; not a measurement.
{"formula": "Na4Pb", "space_group": "I4/m", "property": "orbital make-up of the electronic states", "method": {"name": "r²SCAN, with Löwdin's projections of the states", "program": "our DFT code", "known_error": "In our tests on 61 crystals, our DFT code and VASP agreed within 0.05 eV on a centre and 1 point on a share nine times in ten, but another choice of orbitals often changes a share by 10 to 60% of itself, and typically moves a centre by 0.1 eV, or by 0.3 for an early metal's d and 0.7 for a metal's p."}, "notes": ["Our DFT code projects the states on free atoms' orbitals, made orthogonal by Löwdin's method, and our own script averages over energy, so counts and shares are approximate.", "A shell's centre is the mean energy of the middle 80% of its filled states, over all its element's atoms, and its marks are the means around their 10% and 90% points. Its count includes its share of the bonds, so a formally empty shell has one too.", "Energies are from the Fermi level, and states are counted down to −17 eV. A shell may have gaps between its marks, so its centre is a mean and needn't be a level. Weight in a distant band can pull a mark far out, and the centre too.", "Densities of states are of both spins, and are converged to about 5%, except beside narrow peaks and in dips. Those at the Fermi level are averaged over about 0.1 eV, so beside a steep edge they take in its tail.", "The rest of the states lies in shells that aren't named, such as most elements' outer s, or in no orbital, as between the atoms. Most metals' empty p shells aren't projected on, so their neighbours' counts and shares take in part of that weight.", "These states are calculated without spin–orbit coupling, which would split Pb 6p."], "values": {"filled_shells": {"Pb 6s": {"electrons_per_atom": 1.8, "centre_eV": -8.13, "lower_mark_eV": -8.3, "upper_mark_eV": -6.5}, "Pb 6p": {"electrons_per_atom": 3.9, "centre_eV": -1.16, "lower_mark_eV": -2.3, "upper_mark_eV": -0.3}}, "states_at_the_fermi_level_per_eV_per_atom": 0.22, "mean_states_per_eV_per_atom_in_ranges_from_the_fermi_level": {"−1.5 to 0 eV": 0.46, "−0.3 to 0 eV": 0.27, "0 to 0.3 eV": 0.17, "0 to 1.5 eV": 0.29}, "shares_at_the_fermi_level_percent": {"Pb 6p": 68, "Pb 6s": 1, "the rest": 30}, "states_at_the_fermi_level_per_eV_per_atom_of_its_element": {"Pb 6s": 0.014, "Pb 6p": 0.74}}, "structure": {"cell": {"a": 7.497, "c": 5.304}, "sites": [["Na", "8h", 0.2189, 0.3833, 0], ["Pb", "2a", 0, 0, 0]], "relaxed_in": "r²SCAN", "starting_structure": "a calculated one from the Alexandria database"}, "ground_state": {"method": "r²SCAN", "program": "our DFT code", "energy_above_hull_meV_per_atom": 18, "magnetic_order": "none"}, "notes_on_the_results": {"notes": ["Within 1.5 eV of the Fermi level the density of states, per eV and atom and averaged over about 0.1 eV, is highest (0.71) at −0.80 eV. It stays above half of that from −1.53 to −0.28 eV, which reaches beyond those 1.5 eV. Within 1.5 eV of the Fermi level it is lowest (0.16) at +0.20 eV."]}, "run_times": {"this_property": ["Our DFT code, r²SCAN single point with density of states (5 atoms, 8×8×8 k-mesh, 15×15×15 k-mesh for the density of states): 17 s on 16 vCPUs (Intel Xeon)."]}}